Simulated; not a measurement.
{"formula": "BN", "space_group": "P6_3mc", "property": "point defect", "of": {"defect": "Si on N's site"}, "method": {"name": "r²SCAN supercell at one k-point, searched from several starting structures in PBEsol, corrected for its size, and set against HSE06's band edges", "program": "VASP 6.6.1, with our DFT code for the band edges and the permittivity, and pydefect 0.10.1 for the correction", "known_error": "Twenty-four acceptors' levels were 0.26 eV from measured ones on average, and mostly too deep, and localised holes were up to 0.8 eV too deep; formation energies were 0.5 eV off for Schottky and Frenkel pairs, nearly all in halides, and a like calculation of neutral oxygen vacancies was 0.8 eV off."}, "notes": ["Charges from +3 to −1 were calculated, in a supercell of 128 atoms whose images lie 9.8 Å apart. There, at one mean-value k-point, away from Γ, VASP relaxed 15 defect structures with PBEsol, and then, with r²SCAN, the best at each charge that the defect held. A relaxation stops, often at its first step in the second functional, once it is predicted to gain under 4 meV more in the first or 8 meV in the second, and that gain is counted. One that runs out of steps may have up to 50 meV left. The size correction (after Kumagai and Oba) uses a static permittivity of 6.7 to 7.2 by axis.", "Each charge's spin was chosen at a k-point that splits degenerate levels, and in PBEsol unless another came close there, so a higher one may be the true one. Only the nearest neighbours are listed, so longer bonds may be left out. HSE06 often makes so wide a gap too narrow, by a few tenths of an eV or, in the widest, by over 2 eV, so levels may lie further from one edge or both than is given, and one just inside the true gap may be missed. The edges' error also passes into the formation energies of charged states, and of those with a shallow or localised carrier.", "The remaining notes are on the crystal's structure and ground state.", "The gap in r²SCAN is typically 20 to 30% too narrow, by our tests."], "caution": "Some of these results are doubtful; see the notes after them.", "values": {"host_band_gap_eV": 6.53, "stable_charges": [1, 0, -1], "further_charges_may_be_stable": true, "transition_levels": [{"charges": "+1/0", "above_valence_band_eV": null, "below_conduction_band_eV": null}, {"charges": "0/-1", "above_valence_band_eV": 2.97, "below_conduction_band_eV": 3.56, "kind": "hole localised at the defect"}], "formation_energy_with_fermi_level_at_valence_band_top_eV": {"+1": null, "0": 9.75, "-1": 12.72}, "formation_energy_with_fermi_level_in_mid_gap_eV": 9.45, "growth_for_these_energies": {"favours_the_defect": "most", "chemical_potentials_from_elements_at_0_K_eV": {"Si": 0.0, "N": -2.54}, "in_equilibrium_with": ["elemental Si", "solid SiB₃ from the Materials Project"]}, "unpaired_electrons": {"+1": 2, "0": 1, "-1": 0}}, "structure": {"cell": {"a": 2.544, "c": 4.208}, "sites": [["B", "2b", "1/3", "2/3", 0], ["N", "2b", "1/3", "2/3", 0.3746]], "relaxed_in": "r²SCAN", "starting_structure": "a calculated one from the Materials Project"}, "ground_state": {"method": "r²SCAN", "program": "our DFT code", "energy_above_hull_meV_per_atom": 78, "magnetic_order": "none"}, "notes_on_the_results": {"notes": ["Aligned by the mean electrostatic potential, HSE06's valence-band top lies 0.69 eV below r²SCAN's, and its conduction-band bottom 0.12 eV above r²SCAN's, whose gap is 5.72 eV with the supercell's settings. Unless it is said below, a deep level stays put while those edges move, so its depth changes by that edge's shift.", "At the level (0/−1) the hole is localised on and around one B (one with 3 N and 1 Si neighbours). Its energy is taken from the orbital that it empties, in the distorted cell with that orbital filled, since r²SCAN would spread it out, and moves with the valence-band top from r²SCAN to HSE06. In our tests holes that spread this far over their neighbours came out 0.2 to 0.3 eV too deep in a cell of the usual size.", "At a charge of −1, it has 4 B at 1.79 Å, where N had 4 B at 1.56 Å. At a charge of +1, with two unpaired electrons and 60% of the atoms' spin on one Si and three B, it has 4 B at 1.77 to 1.86 Å, where N had 4 B at 1.56 Å. At a charge of +2, with three unpaired electrons, it has 4 B at 1.88 Å, where N had 4 B at 1.56 Å. At a charge of +3, it has 4 B at 1.78 to 1.97 Å, where N had 4 B at 1.56 Å. At a charge of 0 the defect has the localised hole. 27% of its orbital is on one B, with 26% on one Si and 7% on another B nearby. The first B's 3 bonds to N, of 1.56 Å, shorten by 0.03 Å, and its bond to Si, of 1.78 Å, lengthens by 0.09 Å.", "The following capture's numbers are only for information, and aren't settled, since the carrier is loosely trapped, and in GaN such a one's emission came out 0.8 eV too low. At a charge of 0 the defect can capture an electron from the conduction-band bottom, which frees 3.56 eV. The atoms then move, by 0.5 amu^½ Å in mass-weighted distance, and give 0.56 eV to phonons, so the emission peaks at 3.00 eV. Of that relaxation, 0.16 eV is the correction for the cell's size, mostly for the ions' polarisation beyond it. The motion and its forces are only those within the cell. By the forces that set off that motion, the phonons' mean energy is 134 meV, and so the Huang–Rhys factor is 4.2. That makes the band 0.64 eV wide at half its height in the cold, and 0.65 eV at 300 K. The two states' parabolas cross 4.0 eV up, which is the classical barrier to capture without light. Any error in HSE06's gap passes into these energies.", "The spin isn't settled, since with one unpaired electron the charge of +2 lies only about 0.06 eV higher than with three.", "At a charge of +1 the second hole comes out 1.08 eV less deep than the first, but from plain r²SCAN, which tends to spread such carriers. So that charge may well lie lower, and its energy and levels aren't settled. Whether a charge more positive than +1 is stable isn't known, since that turns on an energy that this method can't give.", "These numbers aren't settled, and are only for information. With the Fermi level at the valence-band top, the formation energy came out at 6.97 eV at a charge of +3, 7.00 eV at +2 and 7.86 eV at +1. Counted from the valence-band top, the runs put the level (+3/+2) at 0.04 eV, the level (+2/+1) at 0.85 eV and the level (+1/0) at 1.90 eV.", "N₂ is taken as no richer than at 1000 K and 1 bar, and all else is at 0 K. The supercell's shape and volume were held, and the strain around this Si reaches its images, so the formation energies may be too high or too low.", "The remaining notes are on the crystal's structure and ground state.", "The crystal lies 78 meV per atom above another structure of this formula, a measured one (COD 9008997) in space group P6_3/mmc, whose strongest bonds, judged by their lengths, form layers."]}, "run_times": {"this_property": ["Our DFT code, r²SCAN single point (4 atoms, 486 k-points): 4 s on 4 vCPUs (AMD EPYC).", "Our DFT code, HSE06 single point with band energies, 2 runs (4 atoms, 320 k-points, bands at 1 k-point): 5 to 6 s each on 16 vCPUs (AMD EPYC).", "Our DFT code, r²SCAN single point with band energies (4 atoms, 1,008 k-points, bands at 4 k-points): 5 s on 4 vCPUs (AMD EPYC).", "Our DFT code, r²SCAN DFPT Γ-point phonons, permittivity and Born charges with their ground state (4 atoms, 486 k-points, further k-points of its own for the field's response): 9 s on 4 vCPUs (AMD EPYC).", "pydefect, finite-size charge corrections, 23 runs: 2 to 4 s each on 4 vCPUs (AMD EPYC), summing to 57 s.", "Its runs, timed or not, include those on the perfect crystal, and any on an element, but not those behind its hull of competing phases."]}}